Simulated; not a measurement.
{"formula": "Li3Y3ZrTe8", "space_group": "R-3m", "property": "relaxed structure and formation energy", "method": {"name": "r²SCAN+rVV10", "program": "dft"}, "notes": ["A learned potential took the relaxation's first steps, and DFT finished it. No distortion of lower symmetry was looked for, except any that an order of spins or orbitals brings, so the crystal may be unstable against one.", "The values with spin–orbit coupling rest on a further run, with no atom moved. All the others leave it out.", "The hull is built from a list of measured and predicted phases of these elements, in the same method. Most of those were relaxed by a learned potential and then loosely by DFT, which in a few left the potential's cell as it was.", "In our tests the cohesive energies of 22 transition metals missed by 0.4 eV per atom on average, and a compound carries its elements' errors in proportion.", "A label such as Te1 counts that element's sites, in the structure's order.", "The formation energy is relative to bcc Li, hcp Y (ferromagnetic in r²SCAN+rVV10, unlike the real metal; the moments lower that metal by about 40 meV per Y atom), ω-Zr (lower in r²SCAN+rVV10 than its usual form) and trigonal Te.", "Our list of phases has no other structure of this formula, so none was compared.", "Without spin–orbit coupling, a narrow gap in r²SCAN+rVV10 of a compound of Sb, Te, Hg or Tl can be too wide as well as too narrow.", "With spin–orbit coupling a gap in r²SCAN+rVV10 is usually too narrow, so it needn't be nearer the real one than the gap without."], "structure": {"cell": {"a": 8.548, "c": 21.041}, "sites": [["Li", "9d", 0.5, 0, 0.5], ["Y", "9e", 0.5, 0, 0], ["Zr", "3a", 0, 0, 0], ["Te", "6c", 0, 0, 0.2474], ["Te", "18h", 0.1605, 0.8395, 0.0829]], "relaxed_in": "r²SCAN+rVV10", "before_relaxation": {"source": "a calculated one from the Alexandria database", "space_group": "R-3m", "cell": {"a": 8.585, "c": 21.289}, "sites": [["Li", "9d", 0.5, 0, 0.5], ["Y", "9e", 0.5, 0, 0], ["Zr", "3a", 0, 0, 0], ["Te", "6c", 0, 0, 0.2473], ["Te", "18h", 0.1602, 0.8398, 0.0826]]}}, "values": {"formation_energy_eV_per_atom": -1.419, "energy_above_hull_meV_per_atom": 18, "cohesive_energy_eV_per_atom": 4.35, "band_gap_eV": 0.82, "gap_is_direct": true, "least_direct_gap_eV": 0.82, "density_g_per_cm3": 5.24, "volume_Å3_per_atom": 29.59, "magnetic_order": "none", "formation_energy_with_spin_orbit_eV_per_atom": -1.411, "band_gap_with_spin_orbit_eV": 0.52, "least_direct_gap_with_spin_orbit_eV": 0.52, "dimensions_of_bonding": 3, "is_polar": false, "nearest_neighbours_Å": {"Zr–Te": 2.95, "Li–Te": 3.0, "Y–Te": 3.06}, "neighbours": {"Li": "6 Te at 3.00 Å [LiTe₆ octahedron, angles 87 to 93°]", "Y": "6 Te at 3.06 Å [YTe₆ octahedron]", "Zr": "6 Te at 2.95 Å [ZrTe₆ octahedron]", "Te1": "3 Li at 3.00 Å and 3 Y at 3.06 Å", "Te2": "1 Zr at 2.95 Å, 2 Li at 3.00 Å and 2 Y at 3.06 Å"}, "lowest_mixture_of_other_formulas": [{"formula": "LiYTe2", "space_group": "R-3m", "share_of_atoms": 0.8, "formation_energy_eV_per_atom": -1.532, "structure_is_by_analogy": true}, {"formula": "ZrTe2", "space_group": "P-3m1", "share_of_atoms": 0.2, "formation_energy_eV_per_atom": -1.057, "structure_is_from": "the Materials Project"}], "energy_above_that_mixture_meV_per_atom": 18}, "notes_on_the_results": {"notes": ["Through its 6 Te, Li shares edges with 4 Li, 4 Y and 2 Zr, and corners with 6 Y. Through its 6 Te, Y shares edges with 4 Li, 4 Y and 2 Zr, and corners with 6 Li. Through its 6 Te, Zr shares edges with 6 Li and 6 Y.", "No moments survive from a start with parallel spins.", "The band gap is direct, at Γ."], "on_the_method": {"known_error": "On compounds with a large volume per atom in our tests, it missed measured formation enthalpies by 0.06 eV per atom and volumes by 1.7% on average. Its competing phases and elements may have used any of our builds. Put on one zero, their energies agreed within 0.13 meV per atom in nine of ten, but about one magnetic run in fifty ended in another state."}}, "run_times": {"relaxation_and_ground_state": ["The learned potential PET-MAD, first guess at the structure, which DFT may not use (15 atoms): 18 s on 4 vCPUs (AMD EPYC).", "r²SCAN+rVV10 single point, 3 runs (15 atoms): from 13 s (3×3×3 k-mesh) to 25 s (108 k-points) on 4 vCPUs (Intel Xeon), summing to 61 s.", "r²SCAN+rVV10 single point (15 atoms, 128 k-points): 11 s on 16 vCPUs (Intel Xeon).", "r²SCAN+rVV10 relaxation (15 atoms, 50 k-points, 5 steps): 19 s on 16 vCPUs (Intel Xeon).", "r²SCAN+rVV10 single point with band energies, 2 runs (15 atoms, 4×4×4 k-mesh): 9 s (bands at 11 k-points) and 11 s (bands at 50 k-points) on 16 vCPUs (Intel Xeon).", "r²SCAN+rVV10+SOC single point with band energies, 2 runs (15 atoms, 3×3×3 k-mesh): 19 s (with a search for the band edges over many further k-points) and 21 s (bands at 8 k-points) on 16 vCPUs (Intel Xeon).", "Together these used 29 vCPU-minutes."]}}